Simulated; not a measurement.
{"formula": "EuRhSiN", "space_group": "P4/nmm", "property": "magnetic ground state among collinear orders", "method": {"name": "r²SCAN", "program": "dft", "known_error": "On compounds whose moments are Eu's in our tests, it told rightly whether a magnet has a net moment or is an antiferromagnet in 40 of 65, gave a net moment to 25 of the 51 antiferromagnets, and gave moments to all 6 that have no magnetic order. Its competing phases and elements may have used any of our builds. Put on one zero, their energies agreed within 0.13 meV per atom in nine of ten, but about one magnetic run in fifty ended in another state."}, "notes": ["The moments are spins alone, and a site's is that within a sphere whose radius is about 0.4 of its atom's shortest bond.", "r²SCAN puts Eu's filled 4f levels too high, which narrows the gap of a compound of divalent Eu or closes it, and its volume can be 5% too small. It also binds trivalent Eu too weakly, by about 0.6 eV for each Eu atom beyond its usual error, in our test against measurement.", "r²SCAN can choose the wrong magnetic order in a metal."], "caution": "Some of these results are doubtful; see the notes after them.", "values": {"magnetic_order": "antiferromagnetic", "kind_of_order_is_decided_in_this_method": true, "net_moment_μB_per_formula_unit": 0.0, "site_moments_μB": {"Eu": [6.48, -6.48], "N": [0.1, -0.1]}, "list_of_orders": [{"order": "the ground state's order (spins opposed in none of the Eu–Eu pairs at 3.74 Å, none at 5.57 Å and all at 6.40 Å)", "energy_meV_per_magnetic_atom": -3.7}, {"order": "parallel spins", "energy_meV_per_magnetic_atom": 0}, {"order": "spins opposed in half of the Eu–Eu pairs at 3.74 Å, all at 5.57 Å and half at 6.40 Å", "energy_meV_per_magnetic_atom": 5.6}, {"order": "spins opposed in half of the Eu–Eu pairs at 3.74 Å, half at 5.57 Å and half at 6.40 Å", "energy_meV_per_magnetic_atom": 10.6}]}, "structure": {"origin_choice": 2, "cell": {"a": 3.931, "c": 8.282}, "sites": [["Eu", "2c", 0.25, 0.25, 0.3488], ["Rh", "2a", 0.75, 0.25, 0], ["Si", "2c", 0.25, 0.25, 0.8451], ["N", "2c", 0.25, 0.25, 0.6383]], "relaxed_in": "r²SCAN", "starting_structure": "a guess, made by putting other elements into another crystal's structure, and relaxing or resizing it with learned potentials"}, "ground_state": {"method": "r²SCAN", "program": "dft", "energy_above_hull_meV_per_atom": 0}, "notes_on_the_results": {"notes": ["By their coarse meshes of k-points, the list's energies can be several meV off.", "Spins are parallel out to 5.56 Å, and opposed in all of the Eu–Eu pairs at 6.41 Å and in none at 6.70 Å. The spins form (001) layers 2.5 to 5.8 Å apart, two up and two down. The pairs that N bridges at over 140° are Eu–N–Eu at 5.56 Å (176°), all parallel.", "This is the lowest state found from seven collinear starts. The list's distances and energies, per Eu, are from rougher runs with fewer k-points, on the structure relaxed from parallel spins. With the two compared states relaxed and with the full k-points, this state lies 5.4 meV per Eu below parallel spins. The list leaves out further states, from +13.8 up."]}}